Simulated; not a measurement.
{"formula": "CsSnBr3", "space_group": "Pm-3m", "property": "refractive index and optical absorption", "method": {"name": "r²SCAN+rVV10 by independent particles, moved to HSE06's gap, without excitons, local fields, phonons or spin–orbit coupling", "program": "dft", "known_error": "In our tests on 54 crystals with direct gaps over 1.2 eV, it missed the refractive index measured below the gap by 3% on average, while Abbe numbers were about a quarter too high, and absorption near the edge was often only half the measured."}, "notes": ["The onsets share the error of HSE06's gap. In our tests on 31 oxides and halides of Zn, Cd, Ga, In, Ge, Sn or Sb, HSE06's gap was nearly always narrower than the measured one, by 0.55 eV on average.", "If this is a halide perovskite, its gap with the coupling is far too narrow: in our tests by 0.5 eV with germanium, and in static cubic cells by 1.1 to 2.1 with tin and 1.5 with lead.", "The remaining notes are on the crystal's structure and ground state.", "A real form can lie above another if it is made at high pressure or temperature. DFT can also misrank two forms, as r²SCAN puts rutile above anatase, and hcp Co above bcc.", "The ground state's two gaps alone don't show whether spin–orbit coupling has inverted the bands.", "With spin–orbit coupling a gap in r²SCAN+rVV10 is usually too narrow, unless the bands are inverted, so it needn't be nearer the real one than the gap without."], "caution": "Some of these results are doubtful; see the notes after them.", "values": {"refractive_index_at_long_wavelengths": 2.55, "electronic_permittivity": 6.52, "refractive_index_at_589_nm": 2.7, "abbe_number": null, "onset_of_direct_absorption_at_1_per_μm_eV": 0.72, "onset_above_band_gap_eV": 0.04, "onset_of_direct_absorption_at_10_per_μm_eV": 1.86, "direct_absorption_at_589_nm_per_μm": 14, "efficiency_of_an_ideal_solar_cell_0.5_μm_thick_by_direct_absorption_percent": 21.8}, "structure": {"cell": {"a": 5.773}, "sites": [["Cs", "1a", 0, 0, 0], ["Sn", "1b", 0.5, 0.5, 0.5], ["Br", "3c", 0, 0.5, 0.5]], "relaxed_in": "r²SCAN+rVV10", "starting_structure": "a calculated one from the Materials Project"}, "ground_state": {"method": "r²SCAN+rVV10", "program": "dft", "energy_above_hull_meV_per_atom": 6, "magnetic_order": "none"}, "notes_on_the_results": {"notes": ["Every transition is moved up by 0.23 eV, which makes the least direct gap 0.68 eV, as in HSE06. That is also its band gap.", "The transition across r²SCAN+rVV10's least direct gap, at R, is allowed: its Kane energy 2|p|²/m is 10.53 eV, as a mean over polarisations. That is summed over the 3 transitions within about 0.03 eV of the lowest.", "Up to 8 eV, the mean ε₂, smoothed, has peaks of 5.3 at 2.5 eV and 3.4 at 5.2 eV.", "Light of 589 nm lies above the direct gap, so the index there is the real part of a complex one, which we haven't tested and which can change fast with the wavelength. The index doesn't rise from 656 nm to 486, where it is 2.67 and 2.42, so it has no Abbe number.", "Sunlight (AM1.5G) offers 61.0 mA/cm² above the band gap of 0.68 eV, of which a film 500 nm thick on a mirror, with no reflection at its front, absorbs 58.1. With only the radiative loss of a perfect absorber with that gap, a film's efficiency would be 21.8%.", "Where absorption is strong near so narrow a direct gap, a small error in that gap changes the index greatly, even at long wavelengths. So the index, the permittivity and any birefringence may be far off.", "Spin–orbit coupling, which is left out, narrows the least direct gap by 0.38 eV, and may move the onsets by as much. A solar cell's efficiency could be far from this one.", "The remaining notes are on the crystal's structure and ground state.", "Another structure of this formula, one from the Materials Project in space group Pnma, lies 6 meV per atom below the crystal.", "In r²SCAN+rVV10, a gap as narrow as this crystal's is often half the real one, or less."]}, "run_times": {"this_property": ["HSE06 single point with band energies (5 atoms, 5×5×5 k-mesh, bands at 1 k-point): 8 s on 16 vCPUs (Intel Xeon).", "r²SCAN+rVV10 single point with independent-particle optics, 2 runs (5 atoms, 256 k-points): 6 s (1 k-point for the optics, 8 empty bands) and 36 s (33 empty bands) on 4 vCPUs (Intel Xeon).", "Together these used 4.9 vCPU-minutes."]}}